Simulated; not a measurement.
{"formula": "AgInSe2", "space_group": "P3m1", "property": "optical response and colour of a metal", "method": {"name": "r²SCAN+rVV10", "program": "dft", "known_error": "In our tests on 21 metals, its reflectance near 633 nm missed the measured one by 4 percentage points in the median, but by 19 to 28 in copper, TiN and AuAl₂, and in an earlier test by 38 in VN."}, "notes": ["The spectrum is that of independent particles, without local fields or spin–orbit coupling. The free electrons' damping isn't calculated, but taken as 0.1 eV. The transitions between bands are smeared by 0.1 eV, and their lifetimes, which would smooth peaks and dips, are left out.", "A reflectance is a flat surface's at normal incidence, and the colour is that of its mirror reflection in daylight. They and ε are means over polarisations. The film is free-standing and has that mean ε, and the sunlight is AM1.5G. The sphere is far smaller than the wavelength, and a value for a range is a mean over photon energy.", "r²SCAN+rVV10 puts the filled d bands of Ag too high, so any transitions from them begin too low, in a true metal by some tenths of an eV.", "The remaining notes are on the crystal's structure and ground state.", "r²SCAN+rVV10 puts Cu's and Ag's filled d levels too high, so such a compound's gap is typically 0.6 to 1.1 eV too narrow, and can close."], "caution": "Some of these results are doubtful; see the notes after them.", "structure": {"cell": {"a": 4.288, "c": 7.001}, "sites": [["Ag", "1a", 0, 0, 0], ["In", "1b", "1/3", "2/3", 0.4533], ["Se", "1a", 0, 0, 0.6114], ["Se", "1b", "1/3", "2/3", 0.0952]], "relaxed_in": "r²SCAN+rVV10", "starting_structure": "a calculated one from the Alexandria database"}, "values": {"unscreened_plasma_energy_of_free_electrons_eV": null, "polarisation_of_plasmon_and_onset": "none, as they are those of the mean ε", "lowest_plasmon_eV": null, "interband_onset_eV": null, "reflectance_percent": {"450 nm": 30, "550 nm": 25, "633 nm": 24, "650 nm": 23}, "permittivity_at_633_nm": {"ε1": 8.0, "ε2": 2.0}, "interband_ε2": {"0.5 eV": 2.6, "0.75 eV": 2.3, "1 eV": 1.5, "1.25 eV": 1.3, "1.5 eV": 1.5, "2 eV": 2.1, "3 eV": 5.4, "5 eV": 7.2}, "colour_CIELAB": {"L*": 57, "a*": 0, "b*": -7, "C*": 7}, "sunlight_absorbed_by_an_opaque_piece_percent": 77, "daylight_through_a_10_nm_film_percent": 69, "width_of_hyperbolic_range_eV": 0.03, "absorption_of_a_small_sphere_in_water_um2_per_um3": {"400 to 700 nm": 5.6, "700 to 1350 nm": 2.0}, "mean_interband_ε2_from_800_to_2500_nm": 1.8}, "ground_state": {"method": "r²SCAN+rVV10", "program": "dft", "energy_above_hull_meV_per_atom": 94, "magnetic_order": "none"}, "notes_on_the_results": {"notes": ["In this method it is a semimetal, whose few free carriers depend on how the Fermi level is smeared. Their plasma energy comes out about 1.1 eV (1.3 across c and 0.8 along c), which is too rough to count as a value, and the plasmon gets none either.", "Up to 8 eV, the mean ε₂ of the transitions between bands has local peaks of 9.3 at 4.2 eV and 7.4 at 5.9 eV. It is already over 1 at 0.3 eV, the lowest energy that is looked at, so no onset is given.", "At 633 nm, depending on the polarisation, it reflects 22% across c and 27% along c, a contrast of 5 points.", "The absorption of a small sphere of it in water has no strong, clear peak between 0.5 and 5 eV, but rises to 42 μm² per μm³ by 5 eV. The sphere's plasmon needs ε₁ near −3.5 and a small ε₂.", "From 5.93 eV to 6.22 eV, ε₁ is negative for one polarisation and positive for another, and that is the widest of several such stretches. But to count as hyperbolic it has to be larger in size than ε₂ in both, and no such range is 0.05 eV wide. Within that stretch it comes nearest at 6.04 eV, where ε is 2.9 + 6.8i across c and −1.5 + 6.5i along c.", "The remaining notes are on the crystal's structure and ground state.", "The crystal lies 94 meV per atom above another structure of this formula, a measured one (COD 1509409) in space group I-42d."]}, "run_times": {"this_property": ["r²SCAN+rVV10 single point with independent-particle optics (4 atoms, 600 k-points, 65 bands, k·p interpolation between the k-points): 68 s on 4 vCPUs (AMD EPYC)."]}}